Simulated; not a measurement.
{"formula": "ZnCoCr4O8", "space_group": "F-43m", "property": "effective masses", "method": {"name": "r²SCAN+U without spin–orbit coupling or phonons, as the bare bands' conductivity masses, averaged over each edge's carriers at 300 K", "program": "The DFT code and BoltzTraP2 26.3.1"}, "notes": ["The distance to the next band is the least at one k-point, among the states within 0.1 eV of the edge.", "The masses are averaged over magnetic domains.", "The moments are held in their order, which a real crystal may have lost at 300 K. Another order, even of nearly the same energy, can halve or double a heavy mass.", "These masses can depend strongly on the U, and with the same U two codes differed by a quarter in one of our tests. Real carriers in such a crystal may hop as small polarons, which are left out.", "The remaining notes are on the crystal's structure and ground state.", "In our tests on oxides, the gap in r²SCAN with a U missed measured ones by 0.5 eV on average, and was about as often too wide as too narrow.", "r²SCAN+U can choose the wrong magnetic order, or give one to a crystal that really has none."], "caution": "Some of these results are doubtful; see the notes after them.", "values": {"electron_mass_mₑ": 1.9, "electron_density_of_states_mass_mₑ": 1.8, "effective_density_of_conduction_states_at_300_K_per_cm3": 5.9e+19, "distance_to_the_next_conduction_band_of_its_spin_eV": 0.26, "hole_mass_mₑ": 10, "hole_density_of_states_mass_mₑ": 8.0, "effective_density_of_valence_states_at_300_K_per_cm3": 5.7e+20, "distance_to_the_next_valence_band_of_its_spin_eV": 0.05}, "structure": {"cell": {"a": 8.339}, "sites": [["Zn", "4a", 0, 0, 0], ["Co", "4c", 0.25, 0.25, 0.25], ["Cr", "16e", 0.625, 0.625, 0.625], ["O", "16e", 0.3867, 0.3867, 0.3867], ["O", "16e", 0.8639, 0.8639, 0.8639]], "relaxed_in": "r²SCAN+U (U = 2.3 eV on Co and 1 eV on Cr)", "starting_structure": "a calculated one from the Materials Project"}, "ground_state": {"method": "r²SCAN+U", "program": "dft", "energy_above_hull_meV_per_atom": 1, "magnetic_order": "antiferromagnetic", "kind_of_order_is_decided_in_this_method": false}, "notes_on_the_results": {"notes": ["The magnetic cell is twice as large as the crystal's primitive cell. That folds the bands, so the next band can be the same one, brought from another wavevector.", "The remaining notes are on the crystal's structure and ground state.", "The magnetic order is undecided, since the lowest states are too close to rank with confidence.", "The gap depends on the order: in r²SCAN+U and on the same k-points, another state, with a net moment of 3.0 μB per formula unit, has a gap that is 0.35 eV narrower.", "In its magnetic order, a distortion strains the crystal by up to 0.5% and shifts atoms by up to 0.02 Å, which is averaged out in the structure that is given."], "on_the_method": {"known_error": "We have no test on magnets or on bands as narrow as its holes', whose masses depend strongly on the functional and the U, and whose real carriers often hop as small polarons."}}, "run_times": {"this_property": ["r²SCAN+U single point with band energies, 5 runs (28 atoms, 256 k-points, spin-polarised): from 76 s (bands at 60 k-points) to 3.3 min (bands at 320 k-points) on 16 vCPUs (AMD EPYC), summing to 12 min.", "BoltzTraP2, band interpolation and Boltzmann transport (28 atoms, 22 bands, 374 irreducible k-points): 13 s on 4 vCPUs (AMD EPYC).", "Together these used 3.2 vCPU-hours."]}}